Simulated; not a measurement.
{"formula": "Sr2Ti2O5", "space_group": "Cc", "property": "Bader charges", "method": {"name": "r²SCAN+U (U = 1.4 eV on Ti), with Bader's analysis of the density", "program": "our DFT code", "known_error": "In our tests on over 100 crystals, our DFT code's and VASP's mean charges of an element differed by 0.01 e in the median, and by about 0.3 e at most, in perchlorates, where our DFT code's match a calculation with all the electrons."}, "notes": ["Sites are numbered by element in the order of the structure's list, and are given only where an element's atoms differ by 0.05 e or more.", "A Bader charge is not an oxidation state: in a salt it's usually smaller, and in an alloy it also counts how the atoms share the space.", "Our own script averages the atoms' charges, and gives any maximum of the density on a bond between two like atoms of a non-metal or metalloid to those atoms.", "The remaining notes are on the crystal's structure and ground state.", "r²SCAN+U can choose the wrong magnetic order, or give one to a crystal that really has none.", "A U can give moments to a compound with one d electron that really has none, as it does the metal SrVO₃, and VO₂, whose ions really pair.", "With a U, an order of the d orbitals can distort a crystal far more than it really does."], "caution": "The crystal's structure or ground state is in some doubt; see the notes after the results.", "values": {"mean_charges_e": {"Sr": 1.59, "Ti": 1.96, "O": -1.42}, "charges_of_unlike_sites_e": {"Ti1": 2.02, "Ti2": 1.9}, "mean_basin_volumes_Å3": {"Sr": 16.5, "Ti": 9.7, "O": 15.0}}, "structure": {"cell": {"a": 16.951, "b": 5.696, "c": 5.593, "beta": 109.23}, "sites": [["Sr", "4a", 0, 0.2329, 0], ["Sr", "4a", 0.2154, 0.2668, 0.2175], ["Ti", "4a", 0.1074, 0.25, 0.6099], ["Ti", "4a", 0.3577, 0.1824, 0.8215], ["O", "4a", 0.102, 0.4917, 0.3604], ["O", "4a", 0.1136, 0.0057, 0.8569], ["O", "4a", 0.245, 0.2818, 0.7524], ["O", "4a", 0.3579, 0.1316, 0.4718], ["O", "4a", 0.4707, 0.2814, 0.9789]], "relaxed_in": "r²SCAN+U (U = 1.4 eV on Ti)", "starting_structure": "a calculated one from the Materials Project"}, "ground_state": {"method": "r²SCAN+U", "program": "our DFT code", "energy_above_hull_meV_per_atom": 60, "magnetic_order": "ferromagnetic", "kind_of_order_is_decided_in_this_method": false}, "notes_on_the_results": {"notes": ["The remaining notes are on the crystal's structure and ground state.", "The crystal's relaxation began in space group Ima2 with 18 atoms in the primitive cell, and didn't keep that symmetry.", "The lowest calculated mixture of competing phases rests on the fitted energy of Ti, with which that metal's compounds are usually off by 0.1 eV for each of its atoms, and seldom by over 0.3. Alloys and other metal-rich compounds of Ti are left out in r²SCAN+U, and one of them might lower the mixture.", "The magnetic order is undecided, since an order that lay near or below parallel spins in rougher runs has no final run on this structure."]}, "run_times": {"this_property": ["Our DFT code, r²SCAN+U single point with Bader charges (18 atoms, 135 k-points, spin-polarised): 51 s on 16 vCPUs (AMD EPYC)."]}}